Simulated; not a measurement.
{"formula": "Y2MgAu3Ga4", "space_group": "P-4m2", "property": "relaxed structure and formation energy", "method": {"name": "r²SCAN", "program": "our DFT code", "known_error": "On alloys and other crystals with few anions or none in our tests, it missed measured formation enthalpies by 0.05 eV per atom and volumes by 1.5% on average. Its competing phases and elements may have used any of our builds. Put on one zero, their energies agreed within 0.13 meV per atom in nine of ten, but about one magnetic run in fifty ended in another state."}, "notes": ["A learned potential took the relaxation's first steps, and DFT finished it. No distortion of lower symmetry was looked for, except any that an order of spins or orbitals brings, so the crystal may be unstable against one.", "The values with spin–orbit coupling rest on a further run, with no atom moved. All the others leave it out. In our tests on six compounds, our DFT code and VASP differed by 0.01 eV per atom on average in the coupling's effect on the formation energy.", "The hull is built from a list of measured and predicted phases of these elements, in the same method. Most of those were relaxed by a learned potential and then loosely by DFT, which in a few left the potential's cell as it was.", "In our tests the cohesive energies of 22 transition metals missed by 0.4 eV per atom on average, and a compound carries its elements' errors in proportion.", "The states at the Fermi level are averaged over about 0.1 eV.", "A label such as Au1 counts that element's sites, in the structure's order.", "The formation energy is relative to hcp Y (ferromagnetic in r²SCAN, unlike the real metal; the moments lower that metal by about 40 meV per Y atom), hcp Mg, fcc Au and α-Ga.", "Our list of phases has no other structure of this formula, so none was compared."], "structure": {"cell": {"a": 4.146, "c": 11.427}, "sites": [["Y", "2g", 0, 0.5, 0.2525], ["Mg", "1a", 0, 0, 0], ["Au", "1b", 0.5, 0.5, 0], ["Au", "2g", 0, 0.5, 0.6375], ["Ga", "1c", 0.5, 0.5, 0.5], ["Ga", "1d", 0, 0, 0.5], ["Ga", "2g", 0, 0.5, 0.8542]], "relaxed_in": "r²SCAN", "before_relaxation": {"source": "a calculated one from the Alexandria database", "space_group": "P-4m2", "cell": {"a": 4.191, "c": 11.494}, "sites": [["Y", "2g", 0, 0.5, 0.2531], ["Mg", "1a", 0, 0, 0], ["Au", "1b", 0.5, 0.5, 0], ["Au", "2g", 0, 0.5, 0.6366], ["Ga", "1c", 0.5, 0.5, 0.5], ["Ga", "1d", 0, 0, 0.5], ["Ga", "2g", 0, 0.5, 0.8539]]}}, "values": {"formation_energy_eV_per_atom": -0.655, "energy_above_hull_meV_per_atom": 50, "cohesive_energy_eV_per_atom": 3.81, "band_gap_eV": 0.0, "states_at_fermi_level_per_eV_per_atom": 0.43, "unenhanced_sommerfeld_coefficient_mJ_per_K2_per_mol_of_atoms": 1.01, "density_g_per_cm3": 9.06, "volume_Å3_per_atom": 19.64, "magnetic_order": "none", "formation_energy_with_spin_orbit_eV_per_atom": -0.679, "band_gap_with_spin_orbit_eV": 0.0, "states_at_fermi_level_with_spin_orbit_per_eV_per_atom": 0.41, "dimensions_of_bonding": 3, "is_polar": false, "nearest_neighbours_Å": {"Au–Ga": 2.48, "Mg–Ga": 2.66, "Y–Ga": 3.18}, "neighbours": {"Y": "8 Ga (4 at 3.18 and 4 at 3.51 Å), 6 Au (4 at 3.19 and 2 at 3.55 Å) and 2 Mg at 3.55 Å", "Mg": "4 Ga at 2.66 Å, 4 Au at 2.93 Å and 4 Y at 3.55 Å [distorted cuboctahedron]", "Au1": "4 Ga at 2.66 Å, 4 Mg at 2.93 Å and 4 Y at 3.55 Å [distorted cuboctahedron]", "Au2": "5 Ga (1 at 2.48 and 4 at 2.60 Å) and 4 Y at 3.19 Å", "Ga1 and Ga2": "4 Au at 2.60 Å, 4 Ga at 2.93 Å and 4 Y at 3.51 Å [distorted cuboctahedron]", "Ga3": "3 Au (1 at 2.48 and 2 at 2.66 Å), 2 Mg at 2.66 Å and 4 Y at 3.18 Å"}, "lowest_mixture_of_other_formulas": [{"formula": "YAuGa3", "space_group": "I4mm", "share_of_atoms": 0.5, "formation_energy_eV_per_atom": -0.614, "structure_is_by_analogy": true}, {"formula": "YAuGa", "space_group": "Imm2", "share_of_atoms": 0.3, "formation_energy_eV_per_atom": -0.921, "structure_is_by_analogy": true}, {"formula": "MgAu", "space_group": "Pm-3m", "share_of_atoms": 0.2, "formation_energy_eV_per_atom": -0.61, "structure_is_from": "the Materials Project"}], "energy_above_that_mixture_meV_per_atom": 50}, "notes_on_the_results": {"notes": ["No lower state came from starting with parallel or opposed spins."]}, "run_times": {"relaxation_and_ground_state": ["The learned potential PET-MAD, first guess at the structure, which DFT may not use (10 atoms): 11 s on 4 vCPUs (Intel Xeon).", "Our DFT code, r²SCAN single point, 9 runs (10 atoms): from 16 s (243 k-points, light settings) to 51 s (243 k-points, spin-polarised, light settings) on 4 vCPUs (Intel Xeon), summing to 4.0 min.", "Our DFT code, r²SCAN single point, 4 runs (20 atoms, spin-polarised, light settings): from 22 s (98 k-points) to 50 s (108 k-points) on 16 vCPUs (Intel Xeon), summing to 2.7 min.", "Our DFT code, r²SCAN relaxation (10 atoms, 196 k-points, 5 steps): 44 s on 4 vCPUs (Intel Xeon).", "Our DFT code, r²SCAN relaxation (10 atoms, 432 k-points, 4 steps): 22 s on 16 vCPUs (Intel Xeon).", "Our DFT code, r²SCAN single point with band energies (10 atoms, 256 k-points, bands at 121 k-points): 18 s on 16 vCPUs (Intel Xeon).", "Our DFT code, r²SCAN single point with density of states (10 atoms, 147 k-points, 1,176-point k-mesh for the density of states): 21 s on 16 vCPUs (Intel Xeon).", "Our DFT code, r²SCAN+SOC single point with density of states (10 atoms, 147 k-points, 1,176-point k-mesh for the density of states): 43 s on 16 vCPUs (Intel Xeon).", "Together these used 90 vCPU-minutes."]}}